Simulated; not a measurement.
{"material": "Nb(110) on ZrSiO₄(100) (zircon structure)", "family": "metal films on ceramics with which they would react", "design": {"metal": "Nb(110)", "substrate": "ZrSiO4(100)"}, "interface": "Nb(110) on ZrSiO₄(100) (zircon structure)", "metal_structure": "bcc", "model": "A clean film on a clean face, at 0 K. It is strained to a common cell with at least six of its atoms to a layer, and never to a smaller one or a multiple of that, even where the two lattices match, so it usually meets the face at many different sites. The work of adhesion is the work to part them, or twice the metal's surface energy if that is less. The contact angle follows from it by the Young–Dupré equation.", "method": "r²SCAN+rVV10 with PAW at 450 eV, in the DFT code. The learned potential PET-MAD searched for the face's reconstruction and the film's placing, and DFT relaxed the lowest that it found, with the ceramic's lower half held and the film's outer layers rigid. There is no dipole correction. Each material's crystal and surface energy, and an insulator's band edges, were calculated once beforehand, and aren't among this design's timed runs.", "check_against_measurements": {"summary": "This method failed its check. On 45 pairs that would react, changes in the work of adhesion were 1.3 J/m² from those of liquid drops, mostly read at second hand, where 0.45 was allowed and predicting none gives 0.94. Under half of the large changes had the right sign. The drops' works were divided by 0.78, for temperature. A real drop lies on the products of its reaction, while this film lies on the unreacted crystal. The angle was not scored, and the height and any barrier are unchecked.", "properties": {}}, "work_of_adhesion_J_per_m2": 1.71, "work_to_part_J_per_m2": 1.71, "work_to_part_before_sides_relax_J_per_m2": 2.29, "work_to_part_by_PET_MAD_J_per_m2": 1.34, "given_back_as_sides_relax_J_per_m2": {"film": 0.09, "ceramic": 0.49}, "contact_angle_degrees": 108, "metal_surface_energy_J_per_m2": 2.48, "ceramic_surface_energy_mean_of_both_faces_J_per_m2": 1.28, "first_layer_above_highest_ceramic_atom_angstrom": 1.8, "first_layer_to_nearest_ceramic_atom": {"Nb–O": {"least_angstrom": 2.05, "mean_angstrom": 2.68, "film_atoms": 10, "film_atoms_near_the_least": 5, "near_means_within_angstrom": 0.35}, "Nb–Zr": {"least_angstrom": 3.35, "mean_angstrom": 3.54, "film_atoms": 10, "film_atoms_near_the_least": 9, "near_means_within_angstrom": 0.35}, "Nb–Si": {"least_angstrom": 3.37, "mean_angstrom": 3.62, "film_atoms": 10, "film_atoms_near_the_least": 7, "near_means_within_angstrom": 0.35}}, "in_the_top_angstrom_of_a_cell_of_the_bare_face": "2 O", "area_angstrom2": 79.1, "film_principal_strains": [0.0654, -0.0337], "angle_as_laid_between_film_shortest_in_plane_bond_and_face_shortest_repeat_degrees": 0.0, "k_mesh": [4, 2, 1], "electron_barrier_with_HSE06_edges_eV": 1.75, "ceramic_HSE06_gap_on_its_mesh_eV": 6.51, "barrier_range_over_the_middle_atoms_eV": 0.39, "barrier_definition": "The bulk's HSE06 conduction edge, lined up on the electrostatic potential at the slab's middle atoms, less the slab's r²SCAN+rVV10 Fermi level. The range is the span of those atoms' line-ups. That span is between single sites of a thin, relaxed slab, and isn't the mean's error. In 173 test designs the innermost atoms alone moved the mean by at most about 0.25 eV.", "bulk_HSE06_and_r2SCAN_edges_seconds_on_16_CPUs": 24, "structure_relaxed_by_PET_MAD": {"cell_angstrom": [[5.982, 0.0, 0.0], [0.0, 13.215, 0.0], [0.0, 0.0, 28.788]], "elements": ["O", "O", "O", "O", "Zr", "Zr", "Si", "Si", "O", "O", "O", "O", "Zr", "Zr", "Si", "Si", "O", "O", "O", "O", "O", "O", "O", "O", "O", "O", "O", "O", "Zr", "Zr", "Si", "Si", "O", "O", "O", "O", "Zr", "Zr", "Si", "Si", "O", "O", "O", "O", "O", "O", "O", "O", "O", "O", "O", "O", "Zr", "Zr", "Si", "Si", "O", "O", "O", "O", "Zr", "Zr", "Si", "Si", "O", "O", "O", "O", "O", "O", "O", "O", "Nb", "Nb", "Nb", "Nb", "Nb", "Nb", "Nb", "Nb", "Nb", "Nb", "Nb", "Nb", "Nb", "Nb", "Nb", "Nb", "Nb", "Nb", "Nb", "Nb", "Nb", "Nb", "Nb", "Nb", "Nb", "Nb", "Nb", "Nb", "Nb", "Nb", "Nb", "Nb", "Nb", "Nb", "Nb", "Nb", "Nb", "Nb", "Nb", "Nb"], "positions_angstrom": [[2.499, 1.65, 5.501], [2.499, 8.258, 5.501], [3.483, 4.954, 5.5], [3.483, 11.562, 5.5], [5.163, 4.954, 6.722], [5.163, 11.561, 6.722], [3.704, 1.65, 6.563], [3.704, 8.258, 6.563], [4.842, 2.841, 6.546], [4.842, 9.449, 6.546], [4.843, 0.46, 6.547], [4.843, 7.068, 6.547], [0.819, 1.65, 6.723], [0.819, 8.258, 6.723], [2.278, 4.953, 6.563], [2.278, 11.56, 6.563], [1.141, 6.144, 6.547], [1.141, 12.751, 6.547], [1.14, 3.763, 6.546], [1.14, 10.371, 6.546], [2.723, 1.651, 7.91], [2.723, 8.258, 7.91], [3.261, 4.954, 7.909], [3.261, 11.562, 7.909], [5.646, 4.955, 8.768], [5.646, 11.562, 8.768], [0.336, 1.653, 8.768], [0.336, 8.26, 8.768], [2.243, 1.652, 9.986], [2.243, 8.259, 9.986], [0.748, 4.956, 9.986], [0.748, 11.563, 9.986], [1.818, 6.174, 9.986], [1.818, 12.781, 9.986], [1.818, 3.737, 9.986], [1.818, 10.345, 9.986], [3.739, 4.956, 9.986], [3.739, 11.563, 9.986], [5.235, 1.652, 9.986], [5.235, 8.259, 9.986], [4.164, 2.87, 9.986], [4.164, 9.478, 9.986], [4.164, 0.434, 9.986], [4.164, 7.041, 9.986], [5.678, 4.933, 11.233], [5.69, 11.535, 11.246], [0.293, 1.683, 11.245], [0.305, 8.282, 11.233], [2.693, 1.726, 12.136], [2.651, 8.318, 12.066], [3.33, 4.905, 12.072], [3.288, 11.498, 12.136], [5.221, 4.978, 13.314], [5.238, 11.582, 13.321], [3.732, 1.643, 13.36], [3.756, 8.273, 13.234], [4.794, 2.853, 13.657], [4.809, 9.496, 13.306], [4.801, 0.436, 13.243], [4.822, 7.06, 13.234], [0.742, 1.642, 13.322], [0.76, 8.248, 13.312], [2.227, 4.949, 13.242], [2.25, 11.583, 13.362], [1.16, 6.161, 13.241], [1.181, 12.789, 13.25], [1.174, 3.726, 13.31], [1.188, 10.372, 13.649], [2.659, 1.542, 14.598], [2.695, 8.21, 14.452], [3.284, 5.014, 14.463], [3.325, 11.684, 14.599], [8.245, 21.162, 16.427], [9.735, 18.532, 16.426], [5.388, 21.09, 16.458], [6.601, 18.588, 16.448], [7.779, 15.856, 16.349], [8.998, 13.225, 16.27], [11.028, 15.884, 16.202], [6.003, 13.223, 16.411], [6.968, 23.78, 16.2], [10.197, 23.818, 16.356], [9.242, 22.526, 18.633], [10.497, 19.885, 18.716], [6.266, 22.508, 18.629], [7.484, 19.81, 18.711], [8.743, 17.17, 18.624], [9.92, 14.566, 18.56], [5.741, 17.182, 18.626], [6.937, 14.537, 18.598], [8.076, 11.911, 18.56], [5.074, 11.94, 18.605], [8.396, 21.173, 20.958], [9.592, 18.53, 20.958], [5.404, 21.173, 20.958], [6.601, 18.53, 20.958], [7.798, 15.888, 20.958], [8.994, 13.244, 20.958], [10.789, 15.888, 20.958], [6.003, 13.244, 20.958], [7.199, 23.816, 20.958], [10.19, 23.816, 20.958], [9.293, 22.495, 23.288], [10.49, 19.852, 23.288], [6.302, 22.495, 23.288], [7.498, 19.852, 23.288], [8.695, 17.209, 23.288], [9.891, 14.566, 23.288], [5.704, 17.209, 23.288], [6.9, 14.566, 23.288], [8.097, 11.923, 23.288], [5.105, 11.923, 23.288]]}, "structure_relaxed_by_DFT": {"cell_angstrom": [[5.982, 0.0, 0.0], [0.0, 13.215, 0.0], [0.0, 0.0, 28.788]], "elements": ["O", "O", "O", "O", "Zr", "Zr", "Si", "Si", "O", "O", "O", "O", "Zr", "Zr", "Si", "Si", "O", "O", "O", "O", "O", "O", "O", "O", "O", "O", "O", "O", "Zr", "Zr", "Si", "Si", "O", "O", "O", "O", "Zr", "Zr", "Si", "Si", "O", "O", "O", "O", "O", "O", "O", "O", "O", "O", "O", "O", "Zr", "Zr", "Si", "Si", "O", "O", "O", "O", "Zr", "Zr", "Si", "Si", "O", "O", "O", "O", "O", "O", "O", "O", "Nb", "Nb", "Nb", "Nb", "Nb", "Nb", "Nb", "Nb", "Nb", "Nb", "Nb", "Nb", "Nb", "Nb", "Nb", "Nb", "Nb", "Nb", "Nb", "Nb", "Nb", "Nb", "Nb", "Nb", "Nb", "Nb", "Nb", "Nb", "Nb", "Nb", "Nb", "Nb", "Nb", "Nb", "Nb", "Nb", "Nb", "Nb", "Nb", "Nb"], "positions_angstrom": [[2.499, 1.65, 5.501], [2.499, 8.258, 5.501], [3.483, 4.954, 5.5], [3.483, 11.562, 5.5], [5.163, 4.954, 6.722], [5.163, 11.561, 6.722], [3.704, 1.65, 6.563], [3.704, 8.258, 6.563], [4.842, 2.841, 6.546], [4.842, 9.449, 6.546], [4.843, 0.46, 6.547], [4.843, 7.068, 6.547], [0.819, 1.65, 6.723], [0.819, 8.258, 6.723], [2.278, 4.953, 6.563], [2.278, 11.56, 6.563], [1.141, 6.144, 6.547], [1.141, 12.751, 6.547], [1.14, 3.763, 6.546], [1.14, 10.371, 6.546], [2.723, 1.651, 7.91], [2.723, 8.258, 7.91], [3.261, 4.954, 7.909], [3.261, 11.562, 7.909], [5.646, 4.955, 8.768], [5.646, 11.562, 8.768], [0.336, 1.653, 8.768], [0.336, 8.26, 8.768], [2.243, 1.652, 9.986], [2.243, 8.259, 9.986], [0.748, 4.956, 9.986], [0.748, 11.563, 9.986], [1.818, 6.174, 9.986], [1.818, 12.781, 9.986], [1.818, 3.737, 9.986], [1.818, 10.345, 9.986], [3.739, 4.956, 9.986], [3.739, 11.563, 9.986], [5.235, 1.652, 9.986], [5.235, 8.259, 9.986], [4.164, 2.87, 9.986], [4.164, 9.478, 9.986], [4.164, 0.434, 9.986], [4.164, 7.041, 9.986], [5.665, 4.938, 11.209], [5.674, 11.547, 11.215], [0.309, 1.669, 11.214], [0.318, 8.277, 11.208], [2.682, 1.688, 12.103], [2.662, 8.288, 12.039], [3.322, 4.931, 12.042], [3.303, 11.531, 12.105], [5.212, 4.974, 13.324], [5.234, 11.578, 13.319], [3.737, 1.641, 13.322], [3.761, 8.278, 13.219], [4.797, 2.861, 13.492], [4.807, 9.506, 13.276], [4.801, 0.423, 13.248], [4.819, 7.061, 13.235], [0.751, 1.642, 13.319], [0.773, 8.246, 13.324], [2.225, 4.941, 13.223], [2.249, 11.578, 13.324], [1.164, 6.156, 13.243], [1.184, 12.796, 13.253], [1.179, 3.712, 13.273], [1.188, 10.359, 13.488], [2.671, 1.583, 14.573], [2.679, 8.265, 14.425], [3.304, 4.952, 14.432], [3.314, 11.637, 14.576], [8.298, 21.093, 16.402], [9.674, 18.581, 16.402], [5.414, 21.111, 16.493], [6.571, 18.568, 16.486], [7.772, 15.868, 16.345], [8.991, 13.225, 16.252], [10.982, 15.87, 16.299], [5.994, 13.226, 16.411], [6.999, 23.796, 16.301], [10.202, 23.799, 16.352], [9.273, 22.498, 18.614], [10.49, 19.86, 18.699], [6.294, 22.509, 18.61], [7.485, 19.817, 18.7], [8.704, 17.18, 18.61], [9.898, 14.543, 18.554], [5.702, 17.168, 18.606], [6.913, 14.544, 18.585], [8.083, 11.92, 18.555], [5.086, 11.918, 18.586], [8.393, 21.164, 20.9], [9.589, 18.52, 20.9], [5.401, 21.164, 20.9], [6.598, 18.52, 20.9], [7.794, 15.878, 20.9], [8.991, 13.235, 20.9], [10.786, 15.878, 20.9], [6.0, 13.235, 20.9], [7.196, 23.806, 20.9], [10.187, 23.806, 20.9], [9.29, 22.485, 23.23], [10.486, 19.842, 23.23], [6.299, 22.485, 23.23], [7.495, 19.842, 23.23], [8.692, 17.199, 23.23], [9.888, 14.556, 23.23], [5.7, 17.199, 23.23], [6.897, 14.556, 23.23], [8.094, 11.913, 23.23], [5.102, 11.913, 23.23]]}, "notes_on_the_results": {"warnings": ["By PET-MAD's energies of known phases, these two would react, by 0.16 eV an atom. This is their contact before any new phase has grown."]}, "run_times": ["search of a film's placings with PET-MAD (112 atoms): 75 s on 16 vCPUs (Intel Xeon).", "r²SCAN+rVV10 relaxation of a slab, 5 runs (40 to 112 atoms): 26 to 245 s each on 16 vCPUs (AMD EPYC, Intel Xeon).", "r²SCAN+rVV10 levels of a slab (112 atoms): 53 s on 16 vCPUs (AMD EPYC)."]}